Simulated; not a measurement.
{"formula": "SrV6O11", "space_group": "P6_3/mmc", "property": "surface energy and work function", "of": {"face": "(0 0 0 1)", "terminations": ["V, with 4 O at 0.85 Å beneath it as cut", "SrVO3, with V at 1.34 Å beneath it as cut"]}, "method": {"name": "r²SCAN on a slab", "program": "dft", "known_error": "In our r²SCAN tests on four faces of Fe and Ni, work functions were 0.25 to 1.0 eV too low, and Fe's mean surface energy matched measurement; other magnets' are untested."}, "notes": ["Those differ slightly, which adds to the error of any difference between the runs, and can by itself fail a check.", "The slab was started in the crystal's magnetic order, and no other was tried at the face.", "The surface stress is rough: in our test on one face of a metal, it went from 0.8 to 1.9 N/m with the mesh and the thickness.", "The moments are sizes, for each element's outermost atoms, however deep those lie. Each is within a sphere whose radius is about 0.4 of its atom's shortest bond, so a change in that bond at the face changes the value by that alone.", "The cut breaks 13.8 V–O (2.02 to 2.14 Å) and 10.4 Sr–O (2.73 Å) bonds per nm², for the two new faces together.", "The slab's two sides differ, so its energy and stress are their means, and any pair of numbers is in the order of the terminations.", "The slab's atoms weren't shaken in DFT, so any distortion that orders the orbitals at the face may have been missed. In our tests with a U on six faces whose ions have a choice of orbitals, shaking lowered two surface energies, by 12 and 23%.", "The slab is bare and stoichiometric. A learned potential (PET-OMat) chose its cut and starting positions, from which r²SCAN relaxed it, with its middle held. A reconstruction may have been missed, and no other thickness was tried.", "The remaining notes are on the crystal's structure and ground state.", "Without a U, r²SCAN can turn an insulating oxide or halide with moments into a metal.", "r²SCAN can give a metal moments that are too large, or that the real one lacks, and can choose the wrong order."], "caution": "Some of these results are doubtful; see the notes after them.", "values": {"mean_surface_energy_J_per_m2": 0.94, "work_function_eV": [3.94, 3.15], "mean_tensile_surface_stress_averaged_over_directions_N_per_m": 0.2, "outer_atoms_move_out_from_slab_middle_A": [{"V": -0.31}, {"Sr": -0.18, "O": 0.14, "V": -0.32}], "moment_within_spheres_of_topmost_atoms_μB": [{"V": 1.17}, {"V": 0.37}], "their_moment_within_spheres_in_the_crystal_μB": [{"V": 1.34}, {"V": 1.32}]}, "structure": {"cell": {"a": 5.785, "c": 13.053}, "sites": [["Sr", "2c", "1/3", "2/3", 0.25], ["V", "2d", "1/3", "2/3", 0.75], ["V", "4e", 0, 0, 0.1475], ["V", "6g", 0.5, 0, 0], ["O", "4f", "1/3", "2/3", 0.5864], ["O", "6h", 0.8495, 0.699, 0.25], ["O", "12k", 0.1721, 0.3442, 0.0811]], "relaxed_in": "r²SCAN", "starting_structure": "a measured one from the Crystallography Open Database", "slab": {"atoms": 36, "thickness_A": 13.1, "surface_cell": {"a": 5.79, "b": 5.79, "gamma": 120.0}}}, "ground_state": {"method": "r²SCAN", "program": "dft", "energy_above_hull_meV_per_atom": 0, "magnetic_order": "ferromagnetic"}, "notes_on_the_results": {"notes": ["In r²SCAN+U (U = 1 eV on V) the crystal has a gap of 0.38 eV. Here it's relaxed and cut without the U, which our slabs keep only for closed shells, or for magnets with a clear gap. The slab's d or f electrons may still have settled in other orbitals than the crystal's, which isn't checked directly.", "The remaining notes are on the crystal's structure and ground state.", "The crystal's relaxation began in space group P6_3mc with 36 atoms in the primitive cell, and ended within 0.03 Å of the higher symmetry of space group P6_3/mmc.", "Learned potentials relaxed some other structures of this formula and put them higher, and DFT didn't calculate them, so one may still be lower.", "The V ions lie on a symmetry axis and, by a rough count from the net moment, may have their d level partly filled, and no run started from a Jahn–Teller distortion that alternates from ion to ion. So r²SCAN could have missed a gap that needs such a distortion, or an order of the orbitals or charges."]}, "run_times": {"this_property": ["The learned potential PET-OMat, first guess at the structure, which DFT may not use (36 atoms): 9 s on 4 vCPUs (Intel Xeon).", "The learned potential PET-OMat, screening and relaxations of candidate slabs, 6 runs: from 8 s (at most 96 atoms) to 6.8 min (at most 163 atoms, 7 faces) on 16 vCPUs (AMD EPYC), summing to 16 min.", "r²SCAN relaxation in a fixed cell, 3 runs (spin-polarised, cell with vacuum): from 77 s (36 atoms, 49 k-points, 8 steps) to 20 min (108 atoms, 21 k-points, 14 steps) on 16 vCPUs (AMD EPYC), summing to 34 min.", "r²SCAN single point, 3 runs (36 atoms, spin-polarised): from 73 s (100 k-points, cell with vacuum) to 6.0 min (650 k-points) on 16 vCPUs (AMD EPYC), summing to 8.4 min.", "r²SCAN single point, 3 runs (108 atoms, spin-polarised, cell with vacuum): from 6.9 min to 12 min (both of those: 50 k-points) on 32 vCPUs (AMD EPYC), summing to 27 min.", "r²SCAN relaxation in a fixed cell, unfinished, 2 runs (108 atoms, 21 k-points, spin-polarised, cell with vacuum): 8.3 h each on 16 vCPUs (AMD EPYC).", "r²SCAN relaxation in a fixed cell (108 atoms, 21 k-points, spin-polarised, cell with vacuum, 16 steps): 8.1 h on 16 vCPUs (AMD EPYC).", "r²SCAN single point (36 atoms, 560 k-points, spin-polarised): 48 min on 16 vCPUs (AMD EPYC).", "Together these used 440 vCPU-hours.", "These runs were for 6 cuts of its faces together."]}}